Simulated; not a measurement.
{"formula": "Na2Ca3PuS6", "space_group": "C2/m", "property": "refractive index and optical absorption", "method": {"name": "r²SCAN by independent particles, moved to HSE06's gap, without excitons, local fields, phonons or spin–orbit coupling", "program": "dft", "known_error": "We have no test on magnets, and in our tests on 54 other crystals with direct gaps over 1.2 eV, it missed the refractive index measured below the gap by 3% on average."}, "notes": ["Spin–orbit coupling, which is left out, splits a partly filled f shell, and may change the gap and this spectrum markedly.", "The onsets share the error of HSE06's gap. We have no test on such magnets, and in our tests on four magnetic dioxides of actinides HSE06 missed the measured gap by 0.3 eV on average.", "The remaining notes are on the crystal's structure and ground state.", "A partly filled 5f shell has several states in r²SCAN, and a calculation can end in one that is up to 0.1 eV per atom above the lowest, with another gap and another ranking of the magnetic orders.", "r²SCAN puts the filled 5f levels of plutonium too high and the empty ones too low, so the real gap may be much wider than r²SCAN's.", "r²SCAN can choose the wrong magnetic order, or give one to a crystal that really has none."], "caution": "Some of these results are doubtful; see the notes after them.", "values": {"refractive_index_at_long_wavelengths": 2.25, "electronic_permittivity": 5.05, "refractive_index_at_589_nm": 2.35, "refractive_index_at_589_nm_by_polarisation": {"at 13° from c": 2.35, "along b": 2.34, "at 33° from a": 2.37}, "birefringence_at_long_wavelengths": 0.139, "birefringence_at_589_nm": 0.029, "abbe_number": null, "onset_of_direct_absorption_at_1_per_μm_eV": 1.95, "onset_above_band_gap_eV": 0.14, "onset_of_direct_absorption_at_10_per_μm_eV": 2.67, "direct_absorption_at_589_nm_per_μm": 3.7, "efficiency_of_an_ideal_solar_cell_0.5_μm_thick_by_direct_absorption_percent": 21.3}, "structure": {"cell": {"a": 6.959, "b": 12.024, "c": 6.942, "beta": 109.54}, "sites": [["Na", "4g", 0, 0.166, 0], ["Ca", "2c", 0, 0, 0.5], ["Ca", "4h", 0, 0.3293, 0.5], ["Pu", "2b", 0, 0.5, 0], ["S", "4i", 0.2698, 0, 0.2463], ["S", "8j", 0.2411, 0.3423, 0.2503]], "relaxed_in": "r²SCAN", "starting_structure": "a calculated one from the Alexandria database"}, "ground_state": {"method": "r²SCAN", "program": "dft", "energy_above_hull_meV_per_atom": 17, "magnetic_order": "ferromagnetic", "kind_of_order_is_decided_in_this_method": false}, "notes_on_the_results": {"notes": ["Every transition is moved up by 1.05 eV, which makes the least direct gap 1.95 eV, as in HSE06. The band gap in HSE06 is 1.81 eV, and without phonons nothing is absorbed between the two.", "The transition across r²SCAN's least direct gap, at Γ, is forbidden or nearly so: its Kane energy 2|p|²/m is under 0.01 eV. No transition at that point up to 3.0 eV higher has a mean Kane energy of 1 eV.", "The polarisations' onsets lie close together: their spread, from where one reaches 1 per μm to where all do, is 0.02 eV.", "Up to 9 eV, the mean ε₂, smoothed by 0.1 eV, has peaks of 1.9 at 2.8 eV, 4.6 at 5.1 eV and 6.6 at 8.4 eV.", "Light of 589 nm lies above the direct gap, so the index there is the real part of a complex one, which we haven't tested and which can change fast with the wavelength. The mean index rises by 0.0129 from 656 to 486 nm, for an Abbe number of 104.5, which doesn't count, since the crystal absorbs at or near those wavelengths.", "Sunlight (AM1.5G) offers 19.4 mA/cm² above the band gap of 1.81 eV, of which a film 500 nm thick on a mirror, with no reflection at its front, absorbs 15.4 by direct transitions. With only the radiative loss of a perfect absorber with that gap, a film's efficiency would be 21.3%. That is as uncertain as the absorption near the edge.", "The shift exceeds the gap that it corrects, so the strength of the absorption near the edge is uncertain. Where that absorption is strong, the index is uncertain too, even at long wavelengths. In a magnet one shift for all transitions is crude, and those within an ion's own shell, which colour many such crystals, are missing. With Pu, spin–orbit coupling could lower the edge by anything from almost nothing to about 1.2 eV, and no value from this spectrum is corrected for that. If p, d or f levels of Pu form a band edge, spin–orbit coupling mixes them, which can brighten a weak or forbidden transition, though not one that parity forbids. r²SCAN misplaces the f levels of Pu, so the transitions from or to them are unreliable.", "The remaining notes are on the crystal's structure and ground state.", "The ground state's moments on plutonium are the spins alone, without the orbital moments that spin–orbit coupling brings. The real moments on plutonium, and their order, may be quite different, or they may vanish.", "The magnetic order is undecided, since the lowest states are too close to rank with confidence.", "The gap depends on the order: in r²SCAN and on the same k-points, another state, with opposed spins and no net moment, has a gap that is 0.12 eV wider."]}, "run_times": {"this_property": ["HSE06 single point with band energies (12 atoms, 3×3×3 k-mesh, bands at 5 k-points, spin-polarised): 4.9 min on 16 vCPUs (AMD EPYC).", "PBEsol+U single point, 3 runs (12 atoms, 12 k-points, spin-polarised): 13 to 58 s each on 4 vCPUs (Intel Xeon), summing to 92 s.", "PBEsol+U search for the lowest filling of the orbitals (12 atoms, 12 k-points, spin-polarised, light settings): 3.1 min on 4 vCPUs (Intel Xeon).", "HSE06 single point with band energies, with its SCF unconverged, 2 runs (12 atoms, 3×3×3 k-mesh, bands at 5 k-points, spin-polarised): 53 s to 2.0 min each on 16 vCPUs.", "r²SCAN single point with independent-particle optics, 2 runs (12 atoms, 180 k-points, spin-polarised): 69 s (1 k-point for the optics, 45 empty bands) and 14 min (79 empty bands, k·p interpolation between the k-points) on 16 vCPUs (Intel Xeon).", "Together these used 6.4 vCPU-hours."]}}